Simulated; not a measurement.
{"material": "amorphous W₄₉Zn₂₉Al₂₂", "nominal_atomic_percent": {"Al": 22.0, "W": 49.0, "Zn": 29.0}, "how_its_cells_were_made": "The learned potential PET-MAD-S 1.6 cooled 6 melts of about 100 atoms (starting temperature 2700 to 3000 K) at 30 to 95 K/ps, with its pressure corrected to DFT's, to 45% of their starting temperature, and then to 300 K in a few ps. VASP, in r²SCAN at one k-point, without spin, then relaxed each glass's atoms and volume at 0 K. So fast a quench leaves more disorder than a real glass has, and the composition may really crystallise or unmix.", "cell": "Number 6 of 6. One cell's values scatter about the glass's.", "atoms_in_the_cell": {"Al": 22, "W": 49, "Zn": 29}, "structure": {"method": "A learned potential's quench, relaxed in r²SCAN by VASP.", "cubic_cell_side_angstrom": 11.564, "positions_angstrom": {"Al": [[10.57, 9.89, 3.59], [5.54, 1.0, 3.11], [10.27, 11.33, 6.05], [4.7, 4.25, 7.65], [7.85, 6.86, 11.55], [1.21, 5.89, 5.78], [5.22, 11.23, 7.64], [8.98, 5.55, 1.94], [6.82, 3.57, 2.74], [4.84, 3.09, 10.04], [0.24, 3.66, 7.41], [6.12, 9.75, 2.6], [11.4, 3.67, 10.23], [6.29, 10.68, 5.32], [9.49, 8.99, 10.85], [7.24, 2.32, 0.11], [6.93, 4.99, 9.35], [2.16, 7.89, 0.87], [9.91, 1.58, 11.09], [0.86, 5.47, 1.1], [1.08, 1.28, 6.67], [1.61, 6.01, 10.08]], "W": [[8.29, 11.24, 9.93], [8.91, 7.05, 9.15], [11.19, 5.49, 3.41], [10.36, 1.21, 8.36], [7.04, 9.17, 7.65], [0.49, 8.41, 10.02], [4.03, 9.86, 0.84], [1.23, 1.43, 9.41], [9.54, 4.65, 8.45], [3.28, 8.18, 9.91], [5.68, 0.24, 0.49], [8.6, 7.12, 6.51], [1.04, 10.44, 5.09], [10.7, 3.53, 1.46], [4.71, 2.76, 1.13], [9.44, 7.4, 3.94], [8.85, 4.33, 11.1], [4.41, 8.64, 7.28], [4.34, 5.6, 9.95], [11.06, 8.18, 1.41], [3.52, 0.91, 10.81], [5.11, 7.44, 0.55], [5.25, 10.03, 9.95], [5.93, 7.99, 4.89], [1.6, 3.25, 2.44], [10.68, 10.7, 0.98], [3.06, 6.37, 7.72], [2.78, 8.35, 5.23], [11.33, 6.69, 7.97], [1.69, 10.08, 2.63], [6.14, 4.85, 0.35], [7.28, 5.68, 4.54], [8.01, 0.16, 7.45], [2.83, 10.59, 9.15], [10.15, 5.15, 5.85], [10.99, 8.39, 6.01], [9.66, 9.39, 8.01], [3.95, 10.45, 4.02], [3.93, 7.84, 2.94], [0.41, 3.2, 4.72], [10.63, 6.34, 10.99], [2.33, 1.06, 4.37], [1.57, 10.48, 0.01], [3.48, 1.75, 8.03], [4.16, 5.94, 5.39], [2.73, 3.42, 5.96], [2.36, 5.67, 3.42], [2.99, 0.82, 1.9], [6.93, 7.19, 2.5]], "Zn": [[3.08, 10.93, 6.53], [6.05, 6.52, 7.25], [2.36, 3.98, 8.79], [11.01, 10.88, 9.96], [7.39, 1.8, 4.96], [0.74, 7.85, 3.71], [5.63, 3.69, 5.29], [8.25, 11.37, 3.66], [8.13, 11.48, 1.09], [9.34, 1.58, 2.36], [8.65, 9.14, 2.08], [7.58, 4.36, 6.8], [8.52, 9.55, 5.39], [3.91, 3.21, 3.61], [5.03, 5.37, 2.83], [0.14, 0.88, 2.96], [0.48, 10.68, 7.8], [3.39, 5.33, 0.93], [6.24, 2.18, 7.32], [8.13, 2.46, 9.14], [9.47, 2.55, 6.3], [9.21, 3.58, 3.9], [0.78, 1.47, 0.51], [1.68, 8.63, 7.62], [6.07, 1.0, 9.52], [4.66, 1.26, 5.56], [2.36, 3.35, 11.29], [6.14, 7.58, 9.59], [7.01, 9.34, 0.14]]}}, "density": {"method": "The volume that VASP's r²SCAN gave after the learned potential's quench.", "known_error": "Against 31 measured amorphous metals it was 3% high on average, and its root-mean-square error in a change was 9%.", "g_per_cm3": 12.3}, "resistivity": {"method": "Calculated by the Kubo–Greenwood formula, in r²SCAN without spin, by our plane-wave PAW DFT code, at 500 eV on a shifted 3×3×3 mesh. The formula's delta function is broadened to a half-width of 0.1 eV at 1/e of its height. The conductivity is averaged over the axes. The structure is VASP's relaxed one, with no thermal motion, so the temperature enters only by the Fermi function. Spin–orbit coupling, localisation beyond the cell, and a real sample's impurities, voids and surfaces are left out.", "known_error": "It narrowly missed our bar on 93 measured amorphous metals with under 40% of Mn, Fe and Co. It was about 10% low on average, and the root-mean-square error of the logarithm was 26% (32% among films), against 53% for one constant. By a split made afterwards, the 71 that are based on transition metals give 21% against 28%, with 83% of clearly different pairs in the right order, where our bar is 85%. All ten that measure over 300 µΩ cm came out at 0.4 to 0.7 of that. Only one of the 93 held nitrogen, and none was a boride or phosphide of an early transition metal.", "cautions": ["Some of these results are doubtful; see the notes after them."], "at_300_k_microohm_cm": 194.0, "at_other_broadenings_microohm_cm": {"0.05 eV": 195.0, "0.2 eV": 178.0, "0.4 eV": 169.0}, "notes_on_the_results": {"cautions": ["In this cell, Bragg reflections are stronger than in most of our glasses, and such partial order can lower the resistivity.", "In this cell, the program found no broadening at which the conductivity is level at 300 K.", "Among the checked alloys that were calculated at 100 to 200 µΩ cm, one constant did as well as this method (22%), so a small difference from another such alloy may not be real."]}}, "density_of_states": {"method": "Our sums over the same levels, in r²SCAN without spin, by our plane-wave PAW DFT code, each broadened by exp(−x²/s²) with s = 0.15 eV, and counting both spins.", "known_error": "It wasn't checked against measurements. A measured Sommerfeld coefficient is larger than the bare one, by the electrons' coupling to vibrations and spins.", "at_the_fermi_level_per_ev_and_atom": 0.48}, "run_times": ["r²SCAN ground state and Kubo–Greenwood sums in our DFT code (100 atoms): 181 s on 16 vCPUs (AMD EPYC)."]}